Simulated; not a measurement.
{"formula": "MnFe14Si", "space_group": "Cmmm", "property": "orbital make-up of the electronic states", "method": {"name": "r²SCAN, with Löwdin's projections of the states", "program": "our DFT code", "known_error": "In our tests on 61 crystals, our DFT code and VASP agreed within 0.05 eV on a centre and 1 point on a share nine times in ten, but another choice of orbitals often changes a share by 10 to 60% of itself, and typically moves a centre by 0.1 eV, or by 0.3 for an early metal's d and 0.7 for a metal's p."}, "notes": ["Our DFT code projects the states on free atoms' orbitals, made orthogonal by Löwdin's method, and our own script averages over energy, so counts and shares are approximate.", "A shell's centre is the mean energy of the middle 80% of its filled states, over all its element's atoms, and its marks are the means around their 10% and 90% points. Its count includes its share of the bonds, so a formally empty shell has one too.", "Energies are from the Fermi level, and states are counted down to −12 eV, or −17 for Si 3p. A shell may have gaps between its marks, so its centre is a mean and needn't be a level. Weight in a distant band can pull a mark far out, and the centre too.", "Densities of states are of both spins, and are converged to about 5%, except beside narrow peaks and in dips. Those at the Fermi level are averaged over about 0.1 eV, so beside a steep edge they take in its tail.", "The rest of the states lies in shells that aren't named, such as most elements' outer s, or in no orbital, as between the atoms. Most metals' empty p shells aren't projected on, so their neighbours' counts and shares take in part of that weight.", "The remaining notes are on the crystal's structure and ground state.", "r²SCAN puts the magnetic metals Cr, Fe and Co too low in energy beside many of their compounds, so one that has been made can seem unstable, most of all where that element is among its competing phases.", "r²SCAN can give a metal moments that are too large, or that the real one lacks, and can choose the wrong order."], "values": {"filled_shells": {"Mn 3d": {"electrons_per_atom": 5.9, "centre_eV": -1.74, "lower_mark_eV": -4.1, "upper_mark_eV": -0.4}, "Fe 3d": {"electrons_per_atom": 6.8, "centre_eV": -2.32, "lower_mark_eV": -4.4, "upper_mark_eV": -0.7}, "Si 3p": {"electrons_per_atom": 3.3, "centre_eV": -4.45, "lower_mark_eV": -6.6, "upper_mark_eV": -1.4}}, "states_at_the_fermi_level_per_eV_per_atom": 0.62, "mean_states_per_eV_per_atom_in_ranges_from_the_fermi_level": {"−1.5 to 0 eV": 1.5, "−0.3 to 0 eV": 0.79, "0 to 0.3 eV": 0.54, "0 to 1.5 eV": 0.47}, "shares_at_the_fermi_level_percent": {"Fe 3d": 79, "Mn 3d": 8, "Si 3p": 2, "the rest": 11}, "states_at_the_fermi_level_per_eV_per_atom_of_its_element": {"Mn 3d": 0.83, "Fe 3d": 0.56, "Si 3p": 0.19}}, "structure": {"cell": {"a": 5.75, "b": 8.072, "c": 8.079}, "sites": [["Mn", "2a", 0, 0, 0], ["Fe", "2c", 0.5, 0, 0.5], ["Fe", "2d", 0, 0, 0.5], ["Fe", "4e", 0.25, 0.25, 0], ["Fe", "4f", 0.25, 0.25, 0.5], ["Fe", "8n", 0, 0.2502, 0.2464], ["Fe", "8o", 0.2511, 0, 0.254], ["Si", "2b", 0.5, 0, 0]], "relaxed_in": "r²SCAN", "starting_structure": "a calculated one from the Alexandria database"}, "ground_state": {"method": "r²SCAN", "program": "our DFT code", "energy_above_hull_meV_per_atom": 37, "magnetic_order": "ferromagnetic"}, "notes_on_the_results": {"notes": ["Within 1.5 eV of the Fermi level the density of states, per eV and atom and averaged over about 0.1 eV, is highest (2.02) at the lower end of that range. Within 1.5 eV of the Fermi level it is lowest (0.36) at +1.25 eV."]}, "run_times": {"this_property": ["Our DFT code, r²SCAN single point with density of states (16 atoms, 320 k-points, 1,568-point k-mesh for the density of states, spin-polarised): 2.5 min on 16 vCPUs (AMD EPYC)."]}}